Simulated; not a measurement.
{"formula": "CsGeI3", "space_group": "R3m", "property": "the band gap as a Kohn–Sham gap plus an explicit derivative discontinuity", "method": {"name": "the GLLB-SC potential, starting from the crystal as relaxed in r²SCAN+rVV10", "program": "GPAW 26.7.0", "run_in": "GLLB-SC", "in_general": "Kuisma and colleagues' potential (2010) models exact exchange, and jumps when an electron is added. It runs self-consistently on the ground state's structure, in any antiferromagnetic order, without spin–orbit coupling. Against measured gaps (Tran and Blaha's list, 2017), at measured cells, ours err by 0.35 eV without bias for 29 common s–p semiconductors. They average 0.8 eV too high for 19 wide-gap insulators, and 0.9 too low for four copper(I) compounds. GPAW gives the levels and the discontinuity, and our own scripts find the band edges. Any check in JDFTx uses pseudopotentials from an atomic solver of our own, since it can't read GPAW's files."}, "structure": {"cell": {"a": 8.322, "c": 10.51}, "sites": [["Cs", "3a", 0, 0, 0], ["Ge", "3a", 0, 0, 0.4682], ["I", "9b", 0.1657, 0.8343, 0.3367]], "relaxed_in": "r²SCAN+rVV10", "starting_structure": "a measured one from the Crystallography Open Database"}, "values": {"band_gap_in_GLLB-SC_in_eV": 1.21, "excess_of_the_least_direct_gap_over_the_band_gap_in_GLLB-SC_in_eV": 0}, "notes_on_the_results": {"notes": ["Band gap in GLLB-SC, by GPAW, on the structure that r²SCAN+rVV10 gave: 1.21 eV, direct, at the zone-boundary point k = (0, 0, 1.5). Here k is in the reciprocal axes of the conventional cell.", "The Kohn–Sham levels lie 0.86 eV apart, and the derivative discontinuity raises the empty ones by 0.35 eV.", "Band gap in r²SCAN+rVV10 itself, by our DFT code in the ground state: 0.83 eV, direct, at the zone-boundary point k = (0, 0, 1.5)."]}, "run_times": {"this_calculation": ["GPAW, GLLB-SC ground state and band-edge search (5 atoms, 108 k-points): 31 s on 16 vCPUs (AMD EPYC)."]}}